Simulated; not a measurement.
{"material": "amorphous Al₇₉P₂₁ oxide", "family": "silicate glasses and oxynitrides", "design": {"base": "Al", "second": "P", "second_percent": 21, "third": null, "third_percent": 0, "fourth": null, "fourth_percent": 0, "nitrogen": 0}, "nominal_atomic_percent": {"Al": 29.15, "O": 63.1, "P": 7.75}, "method": "One cell of this glass, which learned potentials quenched from the melt and DFT then relaxed. One cell's values scatter about the glass's. Springs kept the hot anions from pairing. So fast a quench leaves more disorder than a real glass has, and the composition may really crystallise or unmix. VASP then calculated the cells in r²SCAN+rVV10 at one k-point, without spin. A learned potential proposes how the ions follow a strain or a field, and directions in which it slides are pinned. That can leave one cell's modulus a fifth too high. The moduli are Voigt's averages, an upper bound. Neighbours are counted within 1.32 times the cation's usual distance to its three nearest anions, and their means are over the cations. The mean bond length averages each kind of bond's median. The formation energy is from the elements' crystals and molecules, with no correction. The electrons' responses are plain r²SCAN's. The spectrum is of independent electrons on a finer mesh, with the empty bands raised by HSE06's shift. Tauc's line is fitted where α is 30,000 to 200,000 per cm, and no gap is given where it ends well below the cells' lowest transitions. The index is at 633 nm, from ε∞ in a finite field, with that spectrum's dispersion.", "check_against_measurements": {"summary": "Against measurements on dense films and bulk glasses of oxides and oxynitrides, this method's mean error, and its root-mean-square error in a change, were: density 1% low and 5% (45 cases); Young's modulus 18% low and 21% (29 cases); index 1% high and 3% (34 cases); dielectric constant κ 3% low and 37% (76 cases); Tauc gap 13% low and 23% (31 cases, and 1 with no value). Over amorphous materials of all sorts, they were 1% high and 2% for 50 bond lengths, and 1% high and 13% for 53 coordination numbers. No formation energy or thermal conductivity was compared.", "properties": {"density": {"bar": "met", "least_change_taken_as_resolved": "12%"}, "Young's modulus": {"bar": "missed, with an error in a change of 21% (23% among films), against a bar of 11% and 64% for predicting no change", "least_change_taken_as_resolved": "26%"}, "refractive index": {"bar": "missed, with an error in a change of 4.1% among films, against a bar of 3.5% and 19% for predicting no change", "least_change_taken_as_resolved": "7%"}, "dielectric constant κ": {"bar": "missed, with an error in a change of 37% (45% among films), against a bar of 15% and 90% for predicting no change", "least_change_taken_as_resolved": "57%"}, "Tauc gap": {"bar": "missed, with an error in a change of 23%, against a bar of 9% and 39% for predicting no change", "least_change_taken_as_resolved": "26%"}, "mean bond length": {"bar": "missed, with an error in a change of 2.7% among films, against a bar of 2% and 22% for predicting no change", "least_change_taken_as_resolved": "4%"}, "mean coordination number": {"bar": "missed, with an error in a change of 13% (15% among films), against a bar of 10% and 69% for predicting no change", "least_change_taken_as_resolved": "17%"}}}, "atoms_in_the_cell": {"Al": 30, "O": 65, "P": 8}, "density_g_per_cm3": 2.808, "youngs_modulus_gpa": 110.577, "mean_coordination": 4.289, "mean_bond_length_angstrom": 1.744, "formation_energy_ev_per_atom": -3.039, "bulk_modulus_gpa": 77.139, "shear_modulus_gpa": 43.842, "failures": [], "structure_from_the_learned_potential": {"cubic_cell_side_angstrom": 10.738, "positions_angstrom": {"Al": [[2.684, 2.027, 3.198], [0.089, 0.669, 2.85], [2.386, 7.636, 6.047], [8.037, 0.233, 1.605], [0.983, 4.795, 4.945], [9.396, 7.018, 5.467], [2.563, 2.122, 6.119], [0.0, 5.951, 7.605], [7.812, 6.666, 8.302], [4.614, 8.444, 3.878], [4.378, 4.53, 2.252], [8.567, 4.171, 9.076], [3.827, 3.469, 9.873], [8.785, 10.15, 4.581], [7.232, 6.196, 0.783], [5.162, 3.908, 7.183], [1.277, 8.206, 8.798], [2.207, 10.015, 4.429], [0.434, 3.801, 1.977], [9.068, 7.84, 2.664], [4.064, 9.074, 9.83], [1.871, 6.695, 3.293], [7.985, 4.306, 5.98], [1.683, 10.341, 7.571], [5.086, 3.315, 4.627], [6.778, 6.036, 3.863], [9.226, 9.136, 7.603], [10.303, 2.209, 5.397], [0.128, 1.319, 0.096], [0.949, 4.245, 9.924]], "O": [[4.79, 5.579, 6.597], [10.381, 4.735, 8.818], [5.414, 6.002, 1.09], [2.299, 1.149, 7.475], [1.605, 0.389, 0.19], [7.663, 10.283, 10.716], [9.926, 0.778, 4.384], [0.678, 2.965, 0.354], [4.082, 7.932, 6.592], [5.209, 3.712, 8.845], [9.41, 7.183, 7.493], [1.165, 10.128, 3.106], [2.685, 9.236, 8.733], [10.155, 7.338, 3.92], [7.955, 5.941, 5.141], [0.573, 5.343, 0.655], [3.822, 3.911, 0.799], [10.104, 1.103, 9.331], [7.193, 0.088, 4.865], [2.878, 8.288, 4.101], [7.878, 5.787, 9.865], [6.932, 7.932, 0.311], [7.563, 6.867, 2.56], [9.144, 3.387, 5.166], [5.643, 4.743, 3.564], [0.194, 9.439, 8.149], [7.963, 5.0, 7.6], [6.461, 7.327, 7.252], [9.628, 7.201, 1.096], [1.459, 6.996, 7.538], [2.658, 1.014, 4.677], [8.494, 0.041, 7.756], [5.733, 9.269, 9.333], [3.569, 1.696, 10.074], [0.959, 2.266, 2.849], [2.42, 4.22, 9.121], [3.343, 1.238, 1.833], [7.627, 2.013, 1.686], [8.058, 8.494, 8.945], [1.83, 9.381, 6.059], [1.029, 4.997, 3.186], [6.377, 3.616, 5.894], [4.885, 10.085, 4.314], [9.451, 3.666, 2.205], [3.59, 3.484, 3.515], [2.126, 6.19, 5.032], [9.049, 8.88, 5.794], [9.847, 0.679, 1.385], [6.452, 10.67, 2.472], [5.611, 7.238, 4.818], [3.413, 6.211, 2.3], [8.485, 2.581, 8.095], [4.0, 3.091, 6.111], [8.754, 3.257, 10.574], [0.63, 7.402, 10.126], [8.755, 9.577, 2.87], [10.364, 1.384, 6.934], [4.878, 8.201, 2.184], [10.497, 5.58, 5.935], [3.748, 7.545, 0.018], [3.891, 10.196, 0.352], [1.245, 7.486, 1.817], [7.287, 4.492, 1.405], [5.514, 1.725, 3.988], [1.163, 3.126, 5.525]], "P": [[0.343, 6.871, 0.778], [3.097, 0.752, 0.412], [6.039, 0.318, 3.878], [5.26, 6.985, 6.407], [8.264, 3.337, 1.291], [4.345, 7.062, 1.327], [7.075, 9.052, 10.052], [9.308, 1.303, 8.051]]}}, "structure_relaxed_by_dft": {"cubic_cell_side_angstrom": 10.743, "positions_angstrom": {"Al": [[2.691, 2.023, 3.196], [0.095, 0.668, 2.838], [2.379, 7.628, 6.059], [8.041, 0.238, 1.602], [0.971, 4.797, 4.943], [9.386, 7.028, 5.475], [2.555, 2.116, 6.117], [10.727, 5.953, 7.605], [7.809, 6.667, 8.303], [4.616, 8.455, 3.874], [4.385, 4.526, 2.251], [8.571, 4.174, 9.083], [3.837, 3.465, 9.879], [8.798, 10.16, 4.577], [7.235, 6.194, 0.785], [5.153, 3.904, 7.179], [1.271, 8.207, 8.81], [2.196, 10.01, 4.426], [0.45, 3.808, 1.97], [9.051, 7.848, 2.664], [4.061, 9.071, 9.835], [1.912, 6.68, 3.294], [7.981, 4.31, 5.982], [1.686, 10.333, 7.574], [5.086, 3.315, 4.625], [6.774, 6.041, 3.871], [9.221, 9.143, 7.616], [10.295, 2.212, 5.383], [0.136, 1.326, 0.088], [0.957, 4.258, 9.931]], "O": [[4.802, 5.579, 6.599], [10.384, 4.746, 8.831], [5.424, 5.998, 1.086], [2.269, 1.149, 7.472], [1.614, 0.402, 0.197], [7.671, 10.278, 10.725], [9.931, 0.783, 4.366], [0.683, 2.974, 0.348], [4.077, 7.922, 6.604], [5.215, 3.708, 8.844], [9.403, 7.19, 7.49], [1.166, 10.13, 3.094], [2.684, 9.234, 8.736], [10.122, 7.352, 3.926], [7.942, 5.949, 5.155], [0.571, 5.35, 0.653], [3.839, 3.91, 0.794], [10.144, 1.126, 9.314], [7.216, 0.114, 4.85], [2.882, 8.288, 4.1], [7.873, 5.788, 9.871], [6.939, 7.931, 0.32], [7.555, 6.866, 2.561], [9.14, 3.397, 5.161], [5.647, 4.745, 3.563], [0.19, 9.441, 8.153], [7.98, 5.004, 7.601], [6.459, 7.33, 7.257], [9.639, 7.203, 1.11], [1.446, 6.995, 7.55], [2.654, 1.006, 4.676], [8.494, 0.041, 7.799], [5.735, 9.266, 9.356], [3.58, 1.695, 10.086], [0.967, 2.263, 2.832], [2.431, 4.224, 9.124], [3.354, 1.229, 1.838], [7.651, 2.021, 1.695], [8.057, 8.495, 8.954], [1.828, 9.374, 6.059], [1.042, 4.996, 3.185], [6.373, 3.621, 5.895], [4.916, 10.085, 4.32], [9.471, 3.681, 2.196], [3.593, 3.481, 3.511], [2.128, 6.185, 5.04], [9.045, 8.902, 5.806], [9.855, 0.685, 1.375], [6.453, 10.695, 2.467], [5.608, 7.242, 4.822], [3.429, 6.205, 2.294], [8.487, 2.578, 8.115], [3.992, 3.088, 6.107], [8.752, 3.262, 10.582], [0.645, 7.43, 10.162], [8.746, 9.589, 2.861], [10.331, 1.378, 6.91], [4.88, 8.196, 2.184], [10.496, 5.592, 5.932], [3.76, 7.542, 0.016], [3.884, 10.194, 0.353], [1.256, 7.473, 1.84], [7.299, 4.494, 1.415], [5.511, 1.725, 3.994], [1.153, 3.123, 5.517]], "P": [[0.35, 6.879, 0.795], [3.107, 0.752, 0.418], [6.049, 0.326, 3.877], [5.261, 6.987, 6.411], [8.279, 3.344, 1.296], [4.36, 7.059, 1.323], [7.08, 9.049, 10.065], [9.312, 1.305, 8.058]]}}, "run_times": ["melt and quench on the learned potential PET-MAD-S 1.6 (with VASP's single points, to correct its pressure), 6 runs (103 atoms): 6,043 to 7,873 s each on 4 vCPUs (AMD EPYC).", "r²SCAN+rVV10 relaxation in VASP, 6 runs (103 atoms): 193 to 383 s each on 16 vCPUs (AMD EPYC, Intel Xeon).", "r²SCAN response to a field in VASP, 4 runs (103 atoms): 509 to 1,897 s each on 16 vCPUs (AMD EPYC).", "r²SCAN response to a field in VASP (again, by damped steps, as the Born charges had missed their sum rule) (103 atoms): 1,474 s on 16 vCPUs (AMD EPYC).", "r²SCAN+rVV10 force constants in VASP, 4 runs (103 atoms): 351 to 609 s each on 16 vCPUs (AMD EPYC, Intel Xeon).", "r²SCAN+rVV10 elastic constants in VASP, 6 runs (103 atoms): 583 to 1,097 s each on 16 vCPUs (AMD EPYC, Intel Xeon).", "HSE06 levels in VASP, 4 runs (103 atoms): 101 to 181 s each on 16 vCPUs (AMD EPYC).", "r²SCAN optical spectrum in VASP, 4 runs (103 atoms): 392 to 612 s each on 16 vCPUs (AMD EPYC)."]}